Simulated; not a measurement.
{"film": "amorphous In–Ga–Zn oxide (In:Ga:Zn = 2:1:3)", "defect": "an oxygen vacancy", "method": "Plane-wave PAW DFT in VASP 6.6.1, with the potentials In_d, Ga_d_GW, Zn, O and H, at 450 eV, in a periodic amorphous cell of about 72 metal atoms, made self-consistent at the one k-point (¼, ¼, ¼). Each run begins with a rough one in PBEsol, which in a charged cell gives a BRMIX warning, as it starts from neutral atoms. Every run is a single point at a structure that r²SCAN relaxed in our DFT code, in a cell that a learned potential had quenched. A defect's structure is a minimum from a search about one site. It needn't be the lowest there, nor its charge the stable one. The cell has one defect for about 100 O, and a uniform background cancels any charge. Its O are matched to the perfect film's by the least movement, which also names any vacant site, and a distance from the defect is from the nearest of that site and its H. r²SCAN and LAK are meta-GGAs, and HSE06 is a screened hybrid. A shift is a core electron's binding energy, as XPS sees it, less its element's mean in the perfect cell. An initial-state shift has no hole, and is that of the depth of r²SCAN's 1s level, for the metals too. A shift with the hole comes from the cost in total energy of taking an electron from one atom's O 1s, In 3d, Ga 2p or Zn 2p shell and out of the cell, while the valence electrons relax, without spin, and the atoms and the other core electrons are held. That cost less the 1s level's depth is set against its mean over eight O, or two atoms of that metal, drawn at random from the perfect cell, and the difference is added to the initial-state shift. A defect's cell is aligned with the perfect one on the levels of the half of the atoms that lie furthest from the defect. The atoms described are any hydroxyl's O, the nearest metal to any H on metal and, where electrons are trapped, the nearby metal or pair of metals whose spheres gain most s electrons in r²SCAN. Beside an H, those must also match the metals that hold the electrons in our DFT code. If that leaves no O or no metal, the most changed one is added, which is that within 4 Å whose 1s level the defect moves most, up or down. In, Ga and Zn count as bonded to O within 2.65, 2.35 and 2.5 Å, and to H within 2.45, 2.2 and 2.25, and H to O within 1.3.", "film's_making": "The film is modelled by 7 cubic, periodic and stoichiometric cells of 162 atoms, with no surface and no hydrogen of their own. A learned potential cooled each from a melt, at 10 K/ps from 1,900 to 700 K, at no pressure. 3 more of this film's cells were dropped for beginning to crystallise. r²SCAN relaxed the cells to zero pressure, though a cube keeps a shear stress of about 1 GPa, and aged them: it put a vacancy (neutral, and +2) or a proton at each O, or a hydride beside each metal atom, relaxed, undid that and relaxed again, and kept any form that was over 0.04 eV lower with no O–O or metal–metal bond. A wider search can still find lower ones. A sputtered or ALD film isn't made so, and its structure may differ.", "known_errors": "An initial-state shift can have the wrong sign beside a defect: in our first 450 or so defects, r²SCAN's hole added 0.4 to 1.0 eV at a hydroxyl, and took 0.3 to 1.0 eV from a metal with trapped electrons, 0.2 ± 0.1 from a hydride's metal and 0.1 ± 0.2 from an O beside a vacancy. Beside a charged defect that was alone, with no free carriers, the shifts would be roughly 0.2 eV higher for each positive charge and lower for each negative one, which can be 100% of them, and that isn't added. The few drawn atoms leave the zero of the shifts with a hole unsure by about 0.04 eV, or 8% of a shift of 0.5 eV. In five defects' cells, a cutoff of 600 eV or four k-points moved r²SCAN's shifts by at most 0.01 eV, or 2% of their mean size. Between gases, such shifts were within about 5% of those of PySCF with all electrons, though each metal had only two or three gases. No larger cell was tried, and no second code has repeated a film.", "lab_check": "Against hydroxyls' measured O 1s shifts in eight crystalline hydroxides and oxyhydroxides, r²SCAN's were 14% (0.16 eV) off on average, mostly too small, which passes our bar of 25%. LAK's and HSE06's were 12% off. In amorphous InGaZnO₄, ZnGa₂O₄ and ZnAl₂O₄, seven separations of O 1s from a metal's line, less the same in that metal's own oxide, were 92% (0.23 eV) off in r²SCAN, which misses that bar, though the sources themselves scatter by 0.1 to 0.3 eV. The shifts of metal–metal bonds in GaSe and InSe had the right sign and were 33% too small, but are too few for a test. No shift at a vacancy or a hydride was checked.", "series": "XPS shifts: oxygen vacancies in amorphous In–Ga–Zn oxide (In:Ga:Zn = 2:1:3)", "cell": {"name": "cell 1, site 117", "atoms_with_no_defect": "In24 Ga12 Zn36 O90", "side_Å": 12.56, "film's_density_g/cm³": 6.06}, "charge": "0", "metals_about_the_vacant_site_in_the_perfect_film": "In2Zn", "atoms_within_4_Å_of_the_defect_or_described_below,_by_their_numbers_in_this_cell,_xyz_in_Å": "the vacant site: 0.00 0.00 0.00; Zn 48: 1.55 0.29 0.59; In 20: 0.45 -1.22 -1.38; In 18: -1.20 0.04 1.72; O 91: -1.25 2.13 1.24; O 74: -2.77 0.11 0.12; O 158: 0.52 0.64 -2.69; O 97: 1.76 2.22 0.14; O 127: 2.66 -0.63 -0.98; O 106: -1.47 -1.99 1.84; O 115: 0.85 -3.02 -0.12; O 118: 0.34 0.26 3.19; In 2: 0.95 2.62 -1.82; O 105: -1.69 -1.50 -2.51; O 153: 2.91 -0.65 1.60; Zn 65: -3.02 -1.41 -1.03; Zn 42: 0.42 3.27 1.12; In 21: -2.77 2.10 -0.56; O 107: -1.17 3.26 -1.44; In 7: -1.00 -3.58 0.64; O 154: -2.64 1.41 -2.62", "about_this_form": ["In r²SCAN this form's highest filled level lies over the conduction edge or within 0.3 eV of it, so in a larger cell the band may take its electrons."], "atoms": [{"line": "O 1s of atom 106", "is": "the most changed O within 4 Å", "neighbours_(and_how_many_O_each_metal_has)": "Zn at 1.94 Å (4 O), In at 2.04 Å (5 O), In at 2.05 Å (5 O)", "from_the_defect_Å": 3.08, "in_the_perfect_film": "Zn at 1.92 Å (4 O), In at 2.04 Å (5 O), In at 2.06 Å (6 O)", "moved_from_there_Å": 0.11, "initial-state_shift_in_r²SCAN_eV": -0.97, "of_which_the_change_from_the_perfect_film_eV": 0.2, "shift_with_the_hole_eV": {"r²SCAN": -1.06, "LAK": -1.11, "HSE06": -1.14}}, {"line": "In 3d of atom 20", "is": "a metal with a share of the trapped electrons", "neighbours": "O at 2.16, 2.23, 2.27, 2.31 and 2.44 Å; nearest metal Zn at 2.71 Å", "from_the_defect_Å": 1.89, "in_the_perfect_film": "O at 2.05, 2.12, 2.21, 2.23, 2.30 and 2.38 Å; nearest metal Zn at 3.01 Å", "moved_from_there_Å": 0.15, "s_electrons_gained_in_r²SCAN": 0.1, "initial-state_shift_in_r²SCAN_eV": 0.35, "of_which_the_change_from_the_perfect_film_eV": 0.5, "shift_with_the_hole_eV": {"r²SCAN": -0.39, "LAK": -0.4, "HSE06": -0.47}}], "other_atoms_within_4_Å": {"columns": "the atom (and its neighbours), its distance from the defect in Å, its initial-state shift in r²SCAN, and the change in that from the perfect film, in eV", "rows": ["Zn 48 (3 O, was 4 O) 1.68 0.76 0.84", "In 18 (5 O, was 6 O) 2.10 -0.29 0.65", "O 91 (In3Zn) 2.76 0.00 0.19", "O 74 (In2Zn2) 2.77 0.03 0.19", "O 158 (In3Zn) 2.81 0.17 0.17", "O 97 (InZn3) 2.83 0.64 0.07", "O 127 (InGa2Zn) 2.90 0.48 0.03", "O 115 (In2Zn) 3.14 -0.22 0.13", "O 118 (In2Zn2) 3.22 -0.09 0.15", "In 2 (6 O) 3.32 0.05 0.03", "O 105 (In2GaZn) 3.38 0.32 0.01", "O 153 (InGaZn2) 3.38 -0.11 -0.05", "Zn 65 (4 O) 3.48 0.18 0.05", "Zn 42 (4 O) 3.48 0.31 0.05", "In 21 (6 O) 3.52 0.23 0.13", "O 107 (In4) 3.75 0.23 0.17", "In 7 (5 O) 3.78 -0.09 0.05", "O 154 (In3Ga) 3.98 -0.13 0.10"]}, "initial-state_shifts_in_r²SCAN_of_the_cell's_89_O": {"mean_change_from_the_perfect_film_of_the_12_within_4_Å_eV": 0.11, "greatest_eV": {"here": 0.64, "at_the_same_sites_in_the_perfect_film": 0.59}, "number_over_+0.8_eV": {"here": 0, "at_the_same_sites_in_the_perfect_film": 0}}, "mean_seconds_for_one_hole_on_16_vCPUs,_with_the_last_two_starting_from_r²SCAN's_orbitals": {"the start in PBEsol": 215, "r²SCAN": 467, "LAK": 534, "HSE06": 2897}, "run_times": ["r²SCAN ground state, with core levels and field gradients, in VASP, 2 runs (161 to 162 atoms): 639 to 709 s each on 16 vCPUs (AMD EPYC).", "single points with a core hole in r²SCAN, then LAK, then HSE06, in VASP, 2 runs (161 atoms): 4,097 to 4,132 s each on 16 vCPUs (AMD EPYC, Intel Xeon).", "LAK ground state, with core levels and field gradients, in VASP (161 atoms): 653 s on 16 vCPUs (Intel Xeon).", "HSE06 ground state, with core levels and field gradients, in VASP (161 atoms): 3,201 s on 16 vCPUs (AMD EPYC)."]}